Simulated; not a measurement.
{"formula": "Rh(O2)F4", "space_group": "P-1", "property": "band gap and magnetic moments under pressure", "method": {"name": "r²SCAN+rVV10, from cells of slightly less and more volume with the shape and atoms relaxed, at 0 K", "program": "dft", "known_error": "In our tests of r²SCAN on nine mostly stiff crystals without moments, the gap's dE/d ln V was on average 1.0 eV from the measured one and its dE/dP 7 meV per GPa, though a soft crystal's error per GPa can be many times that, and those tests say nothing of a magnet's slopes."}, "notes": ["The remaining notes are on the crystal's structure and ground state.", "Without a U, the gap in r²SCAN+rVV10 of a compound with moments on an open d shell can be several times too narrow.", "r²SCAN+rVV10 can choose the wrong magnetic order, or give one to a crystal that really has none."], "caution": "The crystal's structure or ground state is in some doubt; see the notes after the results.", "values": {"gap_slope_with_pressure_meV_per_GPa": null, "gap_slope_with_log_volume_eV": null, "least_direct_gap_slope_with_log_volume_eV": null, "log_moment_slope_with_log_volume": null, "hydrostatic_bulk_modulus_GPa": null}, "structure": {"cell": {"a": 3.055, "b": 4.475, "c": 8.004, "alpha": 62.94, "beta": 87.61, "gamma": 90.79}, "sites": [["Rh", "1a", 0, 0, 0], ["O", "2i", 0.4871, 0.1259, 0.5074], ["F", "2i", 0.0155, 0.8232, 0.8287], ["F", "2i", 0.4852, 0.7133, 0.1372]], "relaxed_in": "r²SCAN+rVV10", "starting_structure": "a calculated one from the Alexandria database"}, "ground_state": {"method": "r²SCAN+rVV10", "program": "dft", "energy_above_hull_meV_per_atom": 47, "band_gap_eV": 0.19, "magnetic_order": "antiferromagnetic"}, "notes_on_the_results": {"notes": ["Under pressure the cell's shape doesn't follow smoothly, so the numbers that follow may be far off, and don't count as results. With 1% less and more volume (steps of 0.01 in ln V), and the shape and atoms relaxed, in the same magnetic order, the pressure changes by +0.17 and −0.16 GPa, which is a bulk modulus of 16.4 GPa. Each 1% of volume changes a by 0.05%, b by 0.38% and c by 0.48%, and the angles too. The r²SCAN+rVV10 gap changes by −3 meV when squeezed and by +2 meV when stretched, so dE/d ln V is 0.26 eV and dE/dP is −15.6 meV per GPa. The least direct gap changes by −1 meV when squeezed and by +1 meV when stretched, so its dE/d ln V is 0.14 eV and its dE/dP is −8.5 meV per GPa. The integral of the spin density's size, which is 0.40 μB per atom, changes by −0.23% when squeezed and by +0.23% when stretched, so d ln m/d ln V is 0.23.", "The remaining notes are on the crystal's structure and ground state.", "The crystal's relaxation moved far from the starting structure.", "The ground state leaves out spin–orbit coupling, which is strong on Rh, and can change or remove the moments, and with them the order and any gap."]}, "run_times": {"this_property": ["r²SCAN+rVV10 relaxation in a fixed cell, 11 runs (14 atoms, 210 k-points, spin-polarised): from 18 s (2 steps) to 37 s (5 steps) on 16 vCPUs, summing to 5.3 min.", "r²SCAN+rVV10 single point with band energies, 3 runs (14 atoms, 210 k-points, spin-polarised): from 21 s to 28 s (both of those: bands at 360 k-points) on 16 vCPUs (AMD EPYC), summing to 72 s.", "Together these used 1.7 vCPU-hours."]}}